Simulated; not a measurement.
{"formula": "Pd2PtAg2", "space_group": "R-3m", "property": "electric field gradients and quadrupole couplings", "method": {"name": "r²SCAN", "program": "our DFT code", "known_error": "These runs use our DFT code's usual PAW data, as the ground state did."}, "notes": ["The gradients are for atoms at rest. Vzz is the tensor's principal value of largest size. A coupling is the size of eQVzz/h, for the isotope's tabulated quadrupole moment Q (Stone, IAEA, INDC(NDS)-0833, 2021).", "Spin–orbit coupling is left out, which can move the gradients at and beside Pt. In our tests it moved some heavy elements' by next to nothing, and Bi's in Bi₂Se₃ by over half.", "We haven't compared a gradient at Pt with measurement, so the known error doesn't cover it.", "The gradients are those of the magnetic state, whose order, uneven filling of the orbitals or slight distortion can give a site a gradient or an asymmetry that the structure's symmetry forbids. Where it makes a site's atoms differ, the largest is given. An NQR line leaves out the hyperfine field of that order, which would split it."], "caution": "Some of these results are doubtful; see the notes after them.", "structure": {"cell": {"a": 2.802, "c": 34.822}, "sites": [["Pd", "6c", 0, 0, 0.3987], ["Pt", "3a", 0, 0, 0], ["Ag", "6c", 0, 0, 0.2015]], "relaxed_in": "r²SCAN", "starting_structure": "a calculated one from the Alexandria database"}, "values": {"sites": {"Pd": {"Vzz_1e21_V_per_m2": -2.06, "asymmetry": 0.0, "isotope": "105Pd", "quadrupole_coupling_size_MHz": 32.9, "highest_NQR_line_MHz": 9.86}, "Pt": {"Vzz_1e21_V_per_m2": -2.78, "asymmetry": 0.0, "Vzz_axis": "along c"}, "Ag": {"Vzz_1e21_V_per_m2": -1.22, "asymmetry": 0.0}}}, "ground_state": {"method": "r²SCAN", "program": "our DFT code", "energy_above_hull_meV_per_atom": 41, "magnetic_order": "ferromagnetic", "kind_of_order_is_decided_in_this_method": false}, "notes_on_the_results": {"notes": ["At Pt, a coarser mesh of k-points changes the gradient by 7%.", "By Löwdin's projections in our DFT code, Pt's d orbitals hold 8.97 electrons, and dxy + dx²−y² − (dxz + dyz)/2 − dz² is −0.11, with z along the axis of Vzz. These counts move charge from anions to cations, so they compare only between sites with like neighbours, and to about 0.03 electron. A positive imbalance makes Vzz more positive, but uneven p orbitals, which aren't counted, often outweigh it.", "The gradient at Pd and Pt is what is left of large parts that cancel. In our repeats of gradients over 0.3 × 10²¹ V/m² that passed our other checks, our DFT code's and VASP's sizes differed by over a quarter at 3 of 36 sites of Pd.", "At Pd and Ag, a coarser mesh of k-points may change the gradient by up to a quarter, or by 0.04 × 10²¹ V/m² where it is small.", "The remaining notes are on the crystal's structure and ground state.", "The magnetic order is undecided, since the lowest states are too close to rank with confidence. DFT often gives a metal weak moments that the real one lacks, so this one's may not be real.", "Spin–orbit coupling takes the ground state's density of states at the Fermi level from 0.74 to 0.91 per eV per atom. So large a change may come from a sharp peak, and is then unreliable.", "Spin–orbit coupling takes the ground state's largest spin moment from 0.32 to 0.19 μB."]}, "run_times": {"this_property": ["Our DFT code, r²SCAN single point with electric field gradients (5 atoms, 5,400 k-points, spin-polarised): 45 s on 16 vCPUs (Intel Xeon).", "Our DFT code, r²SCAN single point with electric field gradients on a coarser k-mesh as a check (5 atoms, 2,704 k-points, spin-polarised): 72 s on 4 vCPUs (Intel Xeon).", "Our DFT code, r²SCAN single point (5 atoms, 1,352 k-points, spin-polarised): 85 s on 4 vCPUs (AMD EPYC).", "Together these used 22 vCPU-minutes."]}}